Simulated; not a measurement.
{"formula": "Nb2MoCo", "space_group": "P4/mmm", "property": "optical response and colour of a metal", "method": {"name": "r²SCAN", "program": "dft", "known_error": "In our tests on 21 metals, its reflectance near 633 nm missed the measured one by 4 percentage points in the median, but by 19 to 28 in copper, TiN and AuAl₂, and in an earlier test by 38 in VN."}, "notes": ["The spectrum is that of independent particles, without local fields or spin–orbit coupling. The free electrons' damping isn't calculated, but taken as 0.1 eV. The transitions between bands are smeared by 0.1 eV, and their lifetimes, which would smooth peaks and dips, are left out.", "A reflectance is a flat surface's at normal incidence, and the colour is that of its mirror reflection in daylight. They and ε are means over polarisations. The film is free-standing and has that mean ε, and the sunlight is AM1.5G. The sphere is far smaller than the wavelength, and a value for a range is a mean over photon energy.", "These are the figures of the magnetic order that is given, and can change much with that order. The plasma energy and colour can be far off if the moments are false.", "The lowest plasmon is taken as the first energy at which ε₁ rises through zero with an ε₂ under 2, or under 5 if that zero is sharp. The strongest peak of energy loss can lie far higher. Over 8 eV ε₁ often grazes zero, so the plasmon can be many eV wide, and another zero could have counted. Its energy hasn't been tested against measurement.", "The remaining notes are on the crystal's structure and ground state.", "r²SCAN puts the magnetic metals Cr, Fe and Co too low in energy beside many of their compounds, so one that has been made can seem unstable, most of all where that element is among its competing phases.", "r²SCAN can give a metal moments that are too large, or that the real one lacks, and can choose the wrong order."], "values": {"unscreened_plasma_energy_of_free_electrons_eV": 5.38, "least_unscreened_plasma_energy_over_polarisations_eV": 5.17, "polarisation_of_plasmon_and_onset": "along c", "lowest_plasmon_eV": 14.43, "interband_onset_eV": null, "reflectance_percent": {"450 nm": 60, "550 nm": 63, "633 nm": 64, "650 nm": 64}, "permittivity_at_633_nm": {"ε1": 2.7, "ε2": 42}, "interband_ε2": {"0.5 eV": 51, "0.75 eV": 40, "1 eV": 31, "1.25 eV": 35, "1.5 eV": 37, "2 eV": 41, "3 eV": 23, "5 eV": 13}, "colour_CIELAB": {"L*": 84, "a*": 0, "b*": 3, "C*": 3}, "sunlight_absorbed_by_an_opaque_piece_percent": 37, "daylight_through_a_10_nm_film_percent": 11, "width_of_hyperbolic_range_eV": 0.0, "absorption_of_a_small_sphere_in_water_um2_per_um3": {"400 to 700 nm": 9.0, "700 to 1350 nm": 3.3}, "mean_interband_ε2_from_800_to_2500_nm": 37}, "structure": {"cell": {"a": 4.443, "c": 3.182}, "sites": [["Nb", "2e", 0, 0.5, 0.5], ["Mo", "1a", 0, 0, 0], ["Co", "1c", 0.5, 0.5, 0]], "relaxed_in": "r²SCAN", "starting_structure": "a calculated one from the Alexandria database"}, "ground_state": {"method": "r²SCAN", "program": "dft", "energy_above_hull_meV_per_atom": 29, "magnetic_order": "ferromagnetic"}, "notes_on_the_results": {"notes": ["The free electrons' plasma energy is 5.38 eV (5.2 across c and 5.8 along c). The plasmon is given for light polarised along c, where the crystal conducts best. That polarisation's ε₁ first rises through zero at 1.15 eV, but with an ε₂ of 41 that is too damped to count as a plasmon. The lowest zero that is sharp, or has little loss, is the plasmon at 14.43 eV.", "Up to 8 eV, the mean ε₂ of the transitions between bands has a local peak of 43 at 1.8 eV. For light polarised along c, the ε₂ of the transitions between bands is already over 1 at 0.3 eV, the lowest energy that is looked at, so no onset is given. A clear window, in which it stays under 1 just above the plasmon, is looked for only where the plasmon lies under 5 eV.", "The absorption of a small sphere of it in water has no strong, clear peak between 0.5 and 5 eV, but rises to 36 μm² per μm³ by 5 eV. The sphere's plasmon needs ε₁ near −3.5 and a small ε₂.", "From 0.92 eV to 1.15 eV, ε₁ is negative for one polarisation and positive for another. But to count as hyperbolic it has to be larger in size than ε₂ in both, and no such range is 0.05 eV wide. Within that stretch it comes nearest at 0.99 eV, where ε is 6.4 + 30i across c and −8.6 + 42i along c."]}, "run_times": {"this_property": ["r²SCAN single point with independent-particle optics (4 atoms, 3,328 k-points, 832-point k-mesh for the optics, 71 bands, k·p interpolation between the k-points, spin-polarised): 1.7 min on 4 vCPUs (Intel Xeon)."]}}